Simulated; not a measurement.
{"formula": "Ca10Si6F", "space_group": "I-42m", "property": "magnetic moments under pressure", "method": {"name": "r²SCAN, from cells of slightly less and more volume with the shape and atoms relaxed, at 0 K", "program": "dft", "known_error": "In our tests of r²SCAN on three strongly magnetic metals, the net moment's fall with pressure was within 12% of the measured one in two of them, but three times too small in YFe₂, and in 29 crystals whose d ln m/d ln V was 1 or more, another meta-GGA found no magnetic order in half, and typically differed by a factor of two in the rest."}, "caution": "The crystal's structure or ground state is in some doubt; see the notes after the results.", "structure": {"cell": {"a": 7.63, "c": 14.673}, "sites": [["Ca", "4d", 0, 0.5, 0.25], ["Ca", "8i", 0.1676, 0.1676, 0.101], ["Ca", "8i", 0.18, 0.18, 0.3904], ["Si", "4c", 0, 0.5, 0], ["Si", "8i", 0.1117, 0.1117, 0.7473], ["F", "2a", 0, 0, 0]], "relaxed_in": "r²SCAN", "starting_structure": "a calculated one from the Materials Project"}, "values": {"log_moment_slope_with_log_volume": 0.17, "hydrostatic_bulk_modulus_GPa": 46.2}, "ground_state": {"method": "r²SCAN", "program": "dft", "energy_above_hull_meV_per_atom": 6, "magnetic_order": "ferromagnetic", "kind_of_order_is_decided_in_this_method": false}, "notes_on_the_results": {"notes": ["With 2% less and more volume (steps of 0.02 in ln V), and the shape and atoms relaxed, in the same magnetic order, the pressure changes by +0.96 and −0.89 GPa, which is a bulk modulus of 46.2 GPa. Each 1% of volume changes a by 0.28% and c by 0.43%.", "The integral of the spin density's size, which is 0.06 μB per atom, changes by −0.40% when squeezed and by +0.28% when stretched, so d ln m/d ln V is 0.17. The net moment changes by −0.004 and +0.003 μB per formula unit.", "The remaining notes are on the crystal's structure and ground state.", "The magnetic order is undecided, since the lowest states are too close to rank with confidence. DFT often gives a metal weak moments that the real one lacks, so this one's may not be real."]}, "run_times": {"this_property": ["r²SCAN relaxation in a fixed cell, 7 runs (17 atoms, 200 k-points, spin-polarised): from 56 s (2 steps) to 1.9 min (4 steps) on 16 vCPUs (Intel Xeon), summing to 9.1 min."]}}